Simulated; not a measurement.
{"formula": "NdRu2Ge2", "space_group": "I4/mmm", "property": "Mössbauer parameters", "of": {"nucleus": "99Ru"}, "method": {"name": "r²SCAN", "program": "our DFT code", "known_error": "In our tests its isomer shifts missed 11 measured ones by 0.06 mm/s on average, of a range of 1.9."}, "notes": ["The parameters are for atoms at rest. Velocities are for the γ ray of 89.4 keV. The coupling is eQVzz, for the excited level's tabulated quadrupole moment Q of +231 mb (Stone, IAEA, INDC(NDS)-0833, 2021).", "The isomer shift is against Ru metal, from the density at the nucleus by a straight line that is fitted to the measured shifts of 11 sites. Four of those are complex ions, which we calculated in salts of our own choice. We haven't compared this nucleus's calculated couplings with measured ones. Any hyperfine field from the 4f moments of Nd is left out.", "The remaining notes are on the crystal's structure and ground state.", "Nd is calculated as trivalent, with its 4f electrons held in the core, so their moment and levels are left out. Its PAW file is pslibrary's, regenerated with an added f projector that was set by agreement with VASP."], "values": {"sites": {"Ru": {"isomer_shift_mm_per_s": -0.46, "quadrupole_coupling_mm_per_s": 0.33, "Vzz_1e21_V_per_m2": 4.28, "asymmetry": 0, "Vzz_axis": "along c"}}}, "structure": {"cell": {"a": 4.275, "c": 10.003}, "sites": [["Nd", "2a", 0, 0, 0], ["Ru", "4d", 0, 0.5, 0.25], ["Ge", "4e", 0, 0, 0.366]], "relaxed_in": "r²SCAN", "starting_structure": "a calculated one from the Materials Project"}, "ground_state": {"method": "r²SCAN", "program": "our DFT code", "energy_above_hull_meV_per_atom": 0, "magnetic_order_without_4f_moments": "none"}, "notes_on_the_results": {"notes": ["By Löwdin's projections, Ru's d orbitals hold 7.52 electrons, and dxy + dx²−y² − (dxz + dyz)/2 − dz² is −0.18, with z along the axis of Vzz. These counts move charge from anions to cations, so they compare only between sites with like neighbours, and to about 0.03 electron. A positive imbalance makes Vzz more positive, but uneven p orbitals, which aren't counted, often outweigh it."]}, "run_times": {"this_property": ["Our DFT code, r²SCAN single point with electric field gradients, 2 runs (5 atoms): 12 s (2,025 k-points) and 23 s (4,608 k-points) on 4 vCPUs (AMD EPYC).", "Our DFT code, r²SCAN single point (5 atoms, 972 k-points): 11 s on 4 vCPUs (AMD EPYC).", "Together these used 3.1 vCPU-minutes."]}}